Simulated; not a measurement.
{"formula": "TbTe3", "space_group": "Cmcm", "property": "optical response and colour of a metal", "method": {"name": "r²SCAN+rVV10", "program": "our DFT code", "known_error": "In our tests on 21 metals, its reflectance near 633 nm missed the measured one by 4 percentage points in the median, but by 19 to 28 in copper, TiN and AuAl₂, and in an earlier test by 38 in VN."}, "notes": ["The spectrum is that of independent particles, without local fields or spin–orbit coupling. The free electrons' damping isn't calculated, but taken as 0.1 eV. The transitions between bands are smeared by 0.1 eV, and their lifetimes, which would smooth peaks and dips, are left out.", "The lowest plasmon is taken as the first energy at which ε₁ rises through zero with an ε₂ under 2, or under 5 if that zero is sharp. The strongest peak of energy loss can lie far higher. Over 8 eV ε₁ often grazes zero, so the plasmon can be many eV wide, and another zero could have counted. Its energy hasn't been tested against measurement.", "The remaining notes are on the crystal's structure and ground state.", "Tb is calculated as trivalent, with its 4f electrons held in the core, so their moment and levels are left out. Its PAW file is pslibrary's, regenerated with an added f projector that was set by agreement with VASP.", "The ground state's values with spin–orbit coupling are our DFT code's without it, plus the changes that VASP finds in r²SCAN, since our DFT code can't add it with our PAW files that hold 4f electrons in the core."], "structure": {"cell": {"a": 4.275, "b": 25.722, "c": 4.359}, "sites": [["Tb", "4c", 0, 0.17, 0.25], ["Te", "4c", 0, 0.2942, 0.25], ["Te", "4c", 0, 0.5727, 0.25], ["Te", "4c", 0, 0.9271, 0.25]], "relaxed_in": "r²SCAN+rVV10", "starting_structure": "a calculated one from the Materials Project"}, "values": {"unscreened_plasma_energy_of_free_electrons_eV": 5.94, "least_unscreened_plasma_energy_over_polarisations_eV": 0.63, "polarisation_of_plasmon_and_onset": "along c", "lowest_plasmon_eV": 16.66, "interband_onset_eV": null, "reflectance_percent": {"450 nm": 29, "550 nm": 45, "633 nm": 64, "650 nm": 65}, "permittivity_at_633_nm": {"ε1": -3.1, "ε2": 2.7}, "dip_in_reflectance": {"wavelength_nm": 470, "reflectance_percent": 26}, "interband_ε2": {"0.5 eV": 26, "0.75 eV": 32, "1 eV": 14, "1.25 eV": 6.8, "1.5 eV": 4.2, "2 eV": 2.2, "3 eV": 7.8, "5 eV": 11}, "plasmonic_quality_−ε1/ε2_at_633_nm": 1.1, "colour_CIELAB": {"L*": 74, "a*": 14, "b*": 21, "C*": 26}, "sunlight_absorbed_by_an_opaque_piece_percent": 42, "daylight_through_a_10_nm_film_percent": 57, "width_of_hyperbolic_range_eV": 1.95, "absorption_of_a_small_sphere_in_water_um2_per_um3": {"400 to 700 nm": 23, "700 to 1350 nm": 1.9}, "mean_interband_ε2_from_800_to_2500_nm": 17}, "ground_state": {"method": "r²SCAN+rVV10", "program": "our DFT code", "energy_above_hull_meV_per_atom": 0, "magnetic_order_without_4f_moments": "none"}, "notes_on_the_results": {"notes": ["A reflectance is a flat surface's at normal incidence, and the colour is that of its mirror reflection in daylight. They and ε are means over polarisations. The film is free-standing, and the sunlight is AM1.5G. The sphere is far smaller than the wavelength, and a value for a range is a mean over photon energy. The dip is the lowest clear local minimum from 390 to 750 nm, and its place is only rough.", "The crystal is so anisotropic that the film is calculated from the whole tensor of ε, and not from its mean. The film's value is the daylight that passes through flat grains which are much wider than the wavelength, averaged over all their orientations, for unpolarised light that falls face on. A single crystal 10 nm thick would pass 47 to 65%, depending on its orientation. A film whose grains are far smaller than its thickness would pass 56%, by Bruggeman's effective medium. We haven't tested either model of the grains against a measured film, and grains of a size between them can give a value outside both.", "The free electrons' plasma energy is 5.94 eV (7.1 along a, 0.6 along b and 7.4 along c). The plasmon is given for light polarised along c, where the crystal conducts best. That polarisation's ε₁ first rises through zero at 2.50 eV, but with an ε₂ of 4.9 that is too damped to count as a plasmon. With such a loss a zero counts only if its width is under a fifth of its energy, and this one's width is 1.06 eV. The lowest zero that is sharp, or has little loss, is the plasmon at 16.66 eV.", "Up to 8 eV, the mean ε₂ of the transitions between bands has local peaks of 32 at 0.7 eV and 13 at 4.5 eV. For light polarised along c, the ε₂ of the transitions between bands is already over 1 at 0.3 eV, the lowest energy that is looked at, so no onset is given. A clear window, in which it stays under 1 just above the plasmon, is looked for only where the plasmon lies under 5 eV.", "At 633 nm, by axis, ε is −9.2 + 3.3i along a, 9.8 + 1.6i along b and −9.8 + 3.2i along c. Depending on the polarisation, it reflects 82% along a, 27% along b and 83% along c, a contrast of 57 points by the unrounded values.", "Between 0.5 and 5 eV, a small sphere of it in water absorbs with its most prominent peak at 2.23 eV, where its cross-section for each volume is 51 μm² per μm³ and ε is −3.7 + 3.1i for the polarisation that absorbs most. The sphere's plasmon needs ε₁ near −3.5 and a small ε₂.", "From 0.3 eV, the lowest energy that is looked at, to 2.25 eV the crystal is hyperbolic: ε₁ is negative for one polarisation and positive for another, and in both larger in size than ε₂. The loss matters least at 1.60 eV, where ε is −20 + 5.7i along a, 9.0 + 1.9i along b and −21 + 5.6i along c. Its upper end is set by the negative ε₁, and just beyond it ε is −3.1 + 3.2i along c.", "Local fields would change ε most for light polarised perpendicular to its layers. The 4f electrons of Tb are held in the core, so every transition from or to them is missing."]}, "run_times": {"this_property": ["Our DFT code, r²SCAN+rVV10 single point with independent-particle optics (8 atoms, 240 k-points, 75 empty bands): 30 min on 4 vCPUs (AMD EPYC)."]}}